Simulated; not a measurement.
{"material": "amorphous Zr₀.₆Si₀.₄O₂ on monolayer WS₂", "family": "amorphous insulators on monolayer channels", "design": {"channel": "WS2", "host": "Zr", "guest": "Si", "share": 0.4, "nitrogen": 0}, "what": "one cell of amorphous Zr₀.₆Si₀.₄O₂", "formula": "Zr21O70Si14", "method": "Quenched from the melt with the learned potential PET-MAD, which also gave the vibrations, and relaxed with its cell in r²SCAN (our DFT code). The gap with vibrations is from one snapshot, so its difference from the gap at rest is noisy. A gap is at Γ. It passes over one filled level for every 20 anions, and up to as many empty ones that are spread over fewer than ten atoms. The optical permittivity is from r²SCAN in VASP.", "check_against_measurements": {"summary": "This method failed its check, against 20 barriers for holes by photoemission on MoS₂ and WS₂ of one or more layers. A change of insulator was 1.31 eV off (root mean square), where 0.5 was allowed and predicting no change gives 1.28. The values were 1.0 eV off, and the worst, one each of TiO₂ and ZnO, 2.5 eV. Three changes of channel on silica were 0.95 eV off, against 0.57. Six conduction edges by internal photoemission were from 0.4 eV too low to 1.4 eV too high. These figures are from before hydrogen was tethered to the anions in the melt. The channel's gap, which the barrier for electrons subtracts, is unchecked, as are the density, the permittivity and the bonds.", "properties": {}}, "caveats": ["By our own rule, a cell is partly crystallised if its cations' strongest Bragg peak is over half a perfect crystal's. Glassy ones have 0.15 to 0.4 of it, and some lie between.", "The hybrid's gaps of these glasses can miss those of real films by about 2 eV either way. Silica's is 9.9 eV against a measured 8.9 (Afanas'ev and Stesmans, 2000)."], "quench_ps": 13.8, "partly_crystallised": false, "density_g_cm3": 3.814, "optical_permittivity_zz": 3.302, "gap_ev": {"r2scan": 4.545, "hse06": 5.657, "dielectric_dependent_pbe0": 6.949, "dielectric_dependent_pbe0_with_vibrations": 6.859}, "cations": {"Si": {"anions_around": 4.0, "median_bond_angstrom": 1.621}, "Zr": {"anions_around": 6.048, "median_bond_angstrom": 2.121}}, "largest_force_left_ev_angstrom": 0.057, "structure_from_learned_potential": {"lattice_angstrom": [[11.521, 0.0, 0.0], [0.0, 11.521, 0.0], [0.0, 0.0, 11.521]], "sites_fractional": [["O", 0.741, 0.3808, 0.2642], ["Si", 0.3006, 0.807, 0.3269], ["Zr", 0.9776, 0.8428, 0.3329], ["O", 0.2321, 0.4903, 0.7243], ["Si", 0.38, 0.761, 0.8798], ["Si", 0.8208, 0.2428, 0.4987], ["O", 0.1313, 0.5554, 0.2237], ["O", 0.9685, 0.0454, 0.2073], ["O", 0.1344, 0.9184, 0.0991], ["O", 0.6221, 0.0052, 0.6357], ["O", 0.914, 0.1284, 0.9529], ["O", 0.7534, 0.9894, 0.837], ["O", 0.8232, 0.9158, 0.3549], ["Zr", 0.5551, 0.9754, 0.7952], ["O", 0.8779, 0.7934, 0.8883], ["Zr", 0.4609, 0.2313, 0.7286], ["Si", 0.2425, 0.8339, 0.0783], ["Zr", 0.9926, 0.0295, 0.5941], ["Si", 0.6298, 0.8929, 0.085], ["Si", 0.6171, 0.6539, 0.4224], ["O", 0.7701, 0.9245, 0.104], ["O", 0.0643, 0.6266, 0.7746], ["O", 0.9759, 0.6879, 0.4231], ["O", 0.9437, 0.7817, 0.1817], ["O", 0.2531, 0.4796, 0.4547], ["Si", 0.7239, 0.5187, 0.2408], ["Zr", 0.839, 0.7363, 0.0557], ["O", 0.754, 0.589, 0.9344], ["O", 0.323, 0.8406, 0.1942], ["Zr", 0.6773, 0.42, 0.7994], ["O", 0.3126, 0.2764, 0.6111], ["O", 0.1887, 0.476, 0.027], ["O", 0.9132, 0.9101, 0.6886], ["O", 0.836, 0.6289, 0.6495], ["O", 0.5224, 0.554, 0.4274], ["Zr", 0.9151, 0.5805, 0.8417], ["O", 0.8592, 0.43, 0.7663], ["Zr", 0.1905, 0.3869, 0.8739], ["Zr", 0.389, 0.4939, 0.3398], ["O", 0.0817, 0.3198, 0.7309], ["O", 0.71, 0.8002, 0.7398], ["O", 0.1641, 0.8134, 0.3661], ["O", 0.7034, 0.1692, 0.4844], ["Zr", 0.5854, 0.5819, 0.0075], ["Zr", 0.3395, 0.2045, 0.4471], ["O", 0.39, 0.0638, 0.7587], ["O", 0.4688, 0.8282, 0.7964], ["O", 0.445, 0.6601, 0.9527], ["O", 0.3585, 0.5317, 0.1715], ["Zr", 0.9409, 0.2851, 0.8545], ["O", 0.7356, 0.5884, 0.3694], ["O", 0.048, 0.504, 0.5416], ["O", 0.5773, 0.1516, 0.8437], ["O", 0.0308, 0.0007, 0.43], ["O", 0.4048, 0.8795, 0.3895], ["Zr", 0.9977, 0.496, 0.1191], ["O", 0.6299, 0.5789, 0.735], ["Si", 0.2345, 0.5703, 0.1233], ["Zr", 0.0696, 0.0764, 0.0396], ["O", 0.5951, 0.9968, 0.4042], ["O", 0.9951, 0.4256, 0.9386], ["O", 0.9408, 0.4564, 0.335], ["Zr", 0.8026, 0.0439, 0.2393], ["O", 0.3249, 0.2809, 0.8406], ["O", 0.5696, 0.431, 0.9317], ["O", 0.9029, 0.1784, 0.5929], ["O", 0.4828, 0.1507, 0.5415], ["O", 0.829, 0.5698, 0.1607], ["O", 0.8136, 0.3797, 0.5191], ["O", 0.2659, 0.0783, 0.3575], ["Si", 0.8771, 0.3444, 0.2791], ["Zr", 0.1526, 0.631, 0.4381], ["Zr", 0.1101, 0.1294, 0.3184], ["O", 0.1164, 0.2294, 0.9215], ["O", 0.2781, 0.7019, 0.8049], ["O", 0.5837, 0.9705, 0.9796], ["O", 0.5577, 0.9273, 0.2007], ["O", 0.1555, 0.0119, 0.9001], ["O", 0.9415, 0.3294, 0.1561], ["O", 0.7169, 0.1473, 0.1288], ["O", 0.403, 0.3216, 0.3458], ["O", 0.2135, 0.696, 0.0675], ["O", 0.316, 0.6692, 0.3576], ["Zr", 0.8889, 0.5394, 0.4946], ["Si", 0.6018, 0.0772, 0.5203], ["Si", 0.8207, 0.8758, 0.7887], ["Zr", 0.2245, 0.119, 0.7993], ["O", 0.6502, 0.755, 0.061], ["O", 0.6513, 0.7075, 0.5447], ["O", 0.8804, 0.2245, 0.3612], ["O", 0.138, 0.0776, 0.657], ["O", 0.5899, 0.7621, 0.3395], ["O", 0.1504, 0.1699, 0.1589], ["Si", 0.7025, 0.677, 0.6713], ["Si", 0.1937, 0.6303, 0.7223], ["O", 0.151, 0.2559, 0.4423], ["O", 0.9736, 0.6279, 0.0069], ["Si", 0.5344, 0.8908, 0.335], ["O", 0.5859, 0.3354, 0.6844], ["Zr", 0.1644, 0.3724, 0.5808], ["Zr", 0.7251, 0.1235, 0.9585], ["O", 0.7657, 0.2796, 0.8896], ["O", 0.6013, 0.5425, 0.1814], ["O", 0.1957, 0.6845, 0.5928], ["O", 0.326, 0.8583, 0.9677]]}, "structure_after_r2scan": {"lattice_angstrom": [[11.417, 0.194, 0.459], [0.194, 11.659, 0.074], [0.459, 0.074, 11.239]], "sites_fractional": [["O", 0.7516, 0.3684, 0.2823], ["Si", 0.3031, 0.8108, 0.3201], ["Zr", 0.9899, 0.8639, 0.293], ["O", 0.229, 0.4931, 0.7244], ["Si", 0.373, 0.7641, 0.8639], ["Si", 0.8393, 0.2428, 0.5007], ["O", 0.1435, 0.5526, 0.2325], ["O", 0.931, 0.0232, 0.1843], ["O", 0.1203, 0.9133, 0.1236], ["O", 0.6401, 0.0076, 0.6335], ["O", 0.9093, 0.1332, 0.9422], ["O", 0.7507, 0.9857, 0.8456], ["O", 0.8336, 0.9147, 0.3641], ["Zr", 0.5502, 0.9685, 0.7935], ["O", 0.8631, 0.778, 0.8893], ["Zr", 0.4674, 0.2317, 0.729], ["Si", 0.238, 0.8384, 0.0809], ["Zr", 0.9939, 0.0214, 0.5949], ["Si", 0.6076, 0.8738, 0.084], ["Si", 0.6133, 0.6609, 0.4365], ["O", 0.7492, 0.8995, 0.0947], ["O", 0.0575, 0.6374, 0.766], ["O", 0.9789, 0.683, 0.4145], ["O", 0.9229, 0.7625, 0.1849], ["O", 0.2684, 0.4849, 0.4446], ["Si", 0.7185, 0.5029, 0.2578], ["Zr", 0.818, 0.7199, 0.0643], ["O", 0.7384, 0.5798, 0.9401], ["O", 0.3294, 0.8541, 0.1843], ["Zr", 0.6746, 0.4301, 0.8073], ["O", 0.3285, 0.2831, 0.6083], ["O", 0.1925, 0.485, 0.0268], ["O", 0.9126, 0.8982, 0.6875], ["O", 0.8311, 0.6352, 0.654], ["O", 0.5088, 0.5744, 0.4511], ["Zr", 0.9098, 0.5819, 0.8407], ["O", 0.8624, 0.4337, 0.7647], ["Zr", 0.187, 0.3876, 0.8771], ["Zr", 0.4157, 0.5062, 0.3298], ["O", 0.0948, 0.3092, 0.7284], ["O", 0.6973, 0.8054, 0.751], ["O", 0.1628, 0.8145, 0.3607], ["O", 0.7321, 0.1601, 0.4667], ["Zr", 0.5524, 0.5754, 0.0293], ["Zr", 0.3695, 0.2184, 0.4391], ["O", 0.3906, 0.0671, 0.755], ["O", 0.4565, 0.8317, 0.768], ["O", 0.4451, 0.6709, 0.9405], ["O", 0.378, 0.5386, 0.1462], ["Zr", 0.9419, 0.2909, 0.8513], ["O", 0.7285, 0.5797, 0.3824], ["O", 0.0515, 0.5025, 0.5355], ["O", 0.5727, 0.1429, 0.8486], ["O", 0.0422, 0.0108, 0.4207], ["O", 0.3959, 0.8785, 0.3956], ["Zr", 0.0029, 0.5024, 0.1251], ["O", 0.6191, 0.5833, 0.737], ["Si", 0.2436, 0.5733, 0.1216], ["Zr", 0.0525, 0.0819, 0.0444], ["O", 0.6, 0.9977, 0.4022], ["O", 0.0017, 0.431, 0.9306], ["O", 0.9464, 0.4639, 0.3212], ["Zr", 0.7642, 0.0128, 0.2349], ["O", 0.3227, 0.2781, 0.8421], ["O", 0.5539, 0.4328, 0.9449], ["O", 0.9049, 0.1738, 0.6046], ["O", 0.5077, 0.163, 0.5393], ["O", 0.8142, 0.5562, 0.1611], ["O", 0.8222, 0.3778, 0.5219], ["O", 0.3003, 0.0951, 0.3516], ["Si", 0.894, 0.3434, 0.2809], ["Zr", 0.1533, 0.6318, 0.4254], ["Zr", 0.1357, 0.1392, 0.3363], ["O", 0.11, 0.2315, 0.9295], ["O", 0.2725, 0.6989, 0.8014], ["O", 0.5538, 0.9332, 0.9737], ["O", 0.553, 0.934, 0.2076], ["O", 0.151, 0.0153, 0.9073], ["O", 0.953, 0.3345, 0.1464], ["O", 0.7011, 0.1334, 0.1265], ["O", 0.4353, 0.3358, 0.335], ["O", 0.2136, 0.7018, 0.0792], ["O", 0.3246, 0.6733, 0.3341], ["Zr", 0.8932, 0.5466, 0.493], ["Si", 0.6235, 0.0801, 0.5166], ["Si", 0.8142, 0.8691, 0.7937], ["Zr", 0.2187, 0.1226, 0.7953], ["O", 0.6235, 0.735, 0.0878], ["O", 0.6491, 0.7227, 0.5524], ["O", 0.925, 0.2347, 0.3691], ["O", 0.1348, 0.0674, 0.6584], ["O", 0.5957, 0.768, 0.3457], ["O", 0.135, 0.1613, 0.1673], ["Si", 0.6944, 0.6842, 0.6793], ["Si", 0.1927, 0.6339, 0.7157], ["O", 0.1781, 0.2686, 0.4418], ["O", 0.9664, 0.6246, 0.0066], ["Si", 0.5305, 0.8928, 0.3455], ["O", 0.5934, 0.3379, 0.6971], ["Zr", 0.1805, 0.3839, 0.5774], ["Zr", 0.7202, 0.13, 0.9511], ["O", 0.7598, 0.2858, 0.8901], ["O", 0.588, 0.5216, 0.2146], ["O", 0.2037, 0.6817, 0.5809], ["O", 0.3095, 0.8607, 0.9544]]}, "run_times": ["r²SCAN and HSE06 on the channel in our DFT code, 2 runs (3 to 12 atoms): 22 to 28 s each on 16 vCPUs (AMD EPYC, Intel Xeon).", "melt, quench and vibrations of the glass with PET-MAD, 6 runs (105 atoms): 1,181 to 1,304 s each on 4 vCPUs (Intel Xeon).", "r²SCAN relaxation of the glass in our DFT code, 6 runs (105 atoms): 92 to 478 s each on 16 vCPUs (AMD EPYC, Intel Xeon).", "levels of the glass in our DFT code, once with HSE06 and twice with dielectric-dependent PBE0, 6 runs (105 atoms): 206 to 408 s each on 16 vCPUs (AMD EPYC, Intel Xeon).", "melt and quench of the film with PET-MAD, 16 runs (132 atoms): 2,262 to 4,418 s each on 4 vCPUs (AMD EPYC).", "relaxation of the sheet on the film with PET-MAD and D3, 16 runs (168 atoms): 488 to 730 s each on 4 vCPUs (AMD EPYC).", "r²SCAN+rVV10 relaxation of the stack in our DFT code, 16 runs (168 atoms): 62 to 149 s each on 16 vCPUs (AMD EPYC)."]}